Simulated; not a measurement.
{"formula": "MgIrF6", "space_group": "P312", "property": "lattice thermal conductivity", "of": {"temperature_K": 300}, "method": {"name": "the phonons' Boltzmann equation with three-phonon, four-phonon and isotope scattering but none by spins, and wave-like tunnelling between branches, on forces from r²SCAN", "program": "The DFT code, phono3py 4.13 and FourPhonon 1.3, with our own scripts for the force constants", "known_error": "Our test against measurement left out runs that failed such a check."}, "notes": ["The crystal is taken as perfectly ordered, and any mixing of its elements on one kind of site, as in a solid solution, would usually lower the conductivity, and greatly if their masses differ widely.", "The forces are those of the antiferromagnetic state that was calculated, at 0 K. Heat that the spins carry is left out, and so is their scattering of phonons. That scattering would lower the lattice's part, above all where the spins are disordered. In our test at 300 K, MnF₂, MnO and MnTe, and NiO and Fe₂O₃ with a U, came out at 0.7 to 1.4 times their measured conductivities, but Cr₂O₃ at 3.4 times.", "Wavevectors q are in the reciprocal axes of the conventional cell.", "The values leave out spin–orbit coupling.", "The remaining notes are on the crystal's structure and ground state.", "With spin–orbit coupling a gap in r²SCAN is usually too narrow, so it needn't be nearer the real one than the gap without.", "The magnetic orders were compared without spin–orbit coupling, which is strong on Ir, and can change which is lowest.", "r²SCAN can choose the wrong magnetic order, or give one to a crystal that really has none."], "caution": "Some of these results are doubtful; see the notes after them.", "values": {"conductivity_W_per_m_K": null}, "structure": {"cell": {"a": 4.845, "c": 4.651}, "sites": [["Mg", "1a", 0, 0, 0], ["Ir", "1d", "1/3", "2/3", 0.5], ["F", "6l", 0.0136, 0.3413, 0.2513]], "relaxed_in": "r²SCAN", "starting_structure": "a calculated one from the Alexandria database"}, "ground_state": {"method": "r²SCAN", "program": "dft", "energy_above_hull_meV_per_atom": 15, "magnetic_order": "antiferromagnetic"}, "notes_on_the_results": {"notes": ["The conductivity isn't settled, since the fitted force constants miss the harmonic forces by 6.7%, where the limit is 5%. That is a failure of the fit, which in a magnet or a metal can come of the electrons changing their state as the atoms move.", "The fitted force constants miss the cubic forces by 29.0%, where the limit is 25%. That is a failure of the fit, which in a magnet or a metal can come of the electrons changing their state as the atoms move. The solution itself came to 5.45 W/(m K), as a mean over directions. That and the figures below may be far off, and count as no values. The force constants were fitted to the forces in 84 randomly displaced supercells, with Born charges found by perturbation theory with PBEsol+U, on the crystal as relaxed in that, with a U of 2.5 eV on Ir.", "By direction, the solution came to 4.63 W/(m K) in the plane of a and b, and 7.09 along c.", "The heat capacity is 2.88 MJ/(m³ K). In displacements as large as classical thermal motion's, the cubic forces are 19% of the harmonic ones. The strongest bonds set that figure, which says little of a loosely held atom. Over all the modes, most of which carry little heat, the phonons' widths are on average 2.5% of their frequencies. Four-phonon collisions make 7% of the scattering of those that carry the heat.", "Half of the heat is carried by phonons below 55 cm⁻¹, and nine tenths below 197, in a spectrum that reaches 646 and whose widest gap runs from 319 to 358. Half is carried by free paths of over 30 nm, in modes that hold 1.3% of the heat capacity. Half is carried by phonons that are faster than 2.4 km/s, and half by those that live longer than 11 ps. These medians follow whichever modes still carry the heat, so more scattering can raise them.", "By frequency, in steps of 50 cm⁻¹ from zero, the shares of the heat are 46, 38, 3, 4, 3 and 2%, with 4% above 300. By branch, counted from the lowest at each wavevector, the first 6 carry 30, 27, 28, 1, 1 and 2%, and the other 18 together 12%.", "These are the 8 modes with the largest shares of the heat on this mesh of 1,331 wavevectors, each with its number of equivalent wavevectors, its frequency, speed and lifetime, and their joint share: branch 3 at q = (1/11, 0, 0), ×6, 30 cm⁻¹, 4.0 km/s, 55 ps, 6.2%; branch 3 at q = (1/11, 0, 1/11), ×12, 45 cm⁻¹, 4.3 km/s, 22 ps, 4.9%; branch 3 at q = (0, 0, 1/11), ×2, 29 cm⁻¹, 4.4 km/s, 66 ps, 3.0%; branch 2 at q = (1/11, 0, 1/11), ×12, 23 cm⁻¹, 2.6 km/s, 30 ps, 2.5%; branch 1 at q = (1/11, 0, 1/11), ×12, 20 cm⁻¹, 2.1 km/s, 46 ps, 2.3%; branch 1 at q = (1/11, 0, 0), ×6, 13 cm⁻¹, 2.2 km/s, 66 ps, 2.2%; branch 2 at q = (1/11, 0, 0), ×6, 21 cm⁻¹, 2.7 km/s, 40 ps, 2.1%; branch 1 at q = (1/11, 0, 2/11), ×12, 33 cm⁻¹, 2.5 km/s, 24 ps, 1.4%. The modes nearest Γ also stand for the longer waves that the mesh misses, so their shares, and those of the lowest frequencies, depend on the mesh.", "It would be 8% higher without four-phonon scattering, the same with one isotope of each element, and the same by relaxation times, which treat every collision as resisting the flow. Tunnelling between modes gives 6% of it, or 0.32 W/(m K), which is left out of the shares of the heat above. Our own correction for the longest sound waves, which phono3py's mesh samples poorly, gives 10% of the conductivity. In grains of 100 nm, whose walls scatter every phonon, it is 3.94 W/(m K), or 72% as much. That includes 0.32 W/(m K) of tunnelling, which was calculated again with the walls' scattering added to the modes' widths. Of the heat in those grains, tunnelling aside, half is carried below 66 cm⁻¹ and nine tenths below 230, and the lowest three branches carry 78%. With tunnelling, the conductivity within such a grain is 3.22 W/(m K) along a, 3.22 along b and 5.37 along c. Tunnelling isn't calculated again for the mean values without four-phonon scattering and with one isotope of each element, but is held at 0.32 W/(m K).", "By the fitted force constants, the lowest optical mode at Γ is 141 cm⁻¹, with 94% of its kinetic energy on F; and the lowest mode of the waves that double the cell, at M, is 65 cm⁻¹, moving the atoms mostly perpendicular to c, with 60% of its kinetic energy on Ir and 32% on F. A mode can be low because its atoms are heavy, so these shares needn't show which atom is held most loosely.", "A separate calculation of its harmonic spectrum, by frozen waves, found no imaginary mode at its own wavevectors.", "The remaining notes are on the crystal's structure and ground state.", "The crystal lies 15 meV per atom above another structure of this formula, one built by analogy with a form of MgRhF₆, in space group R-3.", "Without a U, the gap in r²SCAN of a compound with moments on an open d shell can be several times too narrow.", "Spin–orbit coupling takes the ground state's largest spin moment from 0.51 to 0.32 μB."]}, "run_times": {"this_property": ["Drawing of randomly displaced supercells: 2 s on 4 vCPUs (AMD EPYC).", "r²SCAN single point, 88 runs (spin-polarised): from 25 s (64 atoms, 2×2×2 k-mesh) to 3.3 min (80 atoms, 18 k-points) on 16 vCPUs, summing to 1.8 h.", "PBEsol+U single point, 5 runs (16 atoms, spin-polarised): from 9 s (32 k-points, light settings) to 28 s (256 k-points) on 4 vCPUs (Intel Xeon), summing to 69 s.", "PBEsol+U search for the lowest filling of the orbitals, 2 runs (16 atoms, 18 k-points, spin-polarised, light settings): 6 to 34 s each on 4 vCPUs (Intel Xeon).", "PBEsol+U relaxation (16 atoms, 75 k-points, spin-polarised, 5 steps): 23 s on 4 vCPUs (Intel Xeon).", "PBEsol+U single point with band energies, 2 runs (16 atoms, 256 k-points, spin-polarised): 10 s (bands at 24 k-points) and 14 s (bands at 54 k-points) on 16 vCPUs (Intel Xeon).", "PBEsol+U DFPT permittivity and Born charges with their ground state (16 atoms, 150 k-points, further k-points of its own for the field's response, spin-polarised): 26 s on 16 vCPUs (Intel Xeon).", "phono3py and FourPhonon, phonon Boltzmann transport with three-phonon scattering and randomly sampled four-phonon processes, after a fit of force constants to given forces (8 atoms, 1,331 three-phonon q-points): 5.0 min on 16 vCPUs (AMD EPYC).", "Together these used 30 vCPU-hours."]}}